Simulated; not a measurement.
{"formula": "La2NiP2", "space_group": "P6_3/mmc", "property": "plasma frequency and Fermi velocity", "method": {"name": "r²SCAN", "program": "The DFT code and BoltzTraP2 26.3.1", "known_error": "In our tests on 28 metals, its plasma frequencies missed the measured ones by 13% in the median and were mostly too high, most of all in the magnets Fe and FeSn, at 1.7 and 2.6 times the measured."}, "notes": ["BoltzTraP2 interpolated the bands from 9373 irreducible k-points. The sums over the Fermi surface are at 300 K, without spin–orbit coupling. The plasma frequency is Drude's, unscreened. All electrons are taken to have one mean free path λ, which isn't calculated. Correlations that make electrons heavier are left out."], "values": {"plasma_frequency_eV": 1.86, "rms_fermi_velocity_1e5_m_per_s": 3.33, "resistivity_times_mean_free_path_1e-16_ohm_m2": 49.2, "lowest_plasma_frequency_eV": 1.33, "highest_plasma_frequency_eV": 2.08, "resistivity_times_mean_free_path_along_best_axis_1e-16_ohm_m2": 39.8, "resistivity_times_mean_free_path_along_worst_axis_1e-16_ohm_m2": 93.0}, "structure": {"cell": {"a": 4.121, "c": 15.273}, "sites": [["La", "4f", "1/3", "2/3", 0.6178], ["Ni", "2b", 0, 0, 0.25], ["P", "2a", 0, 0, 0], ["P", "2c", "1/3", "2/3", 0.25]], "relaxed_in": "r²SCAN", "starting_structure": "a calculated one from the Alexandria database"}, "ground_state": {"method": "r²SCAN", "program": "dft", "energy_above_hull_meV_per_atom": 30, "magnetic_order": "none"}, "notes_on_the_results": {"notes": ["The plasma frequency is 2.08 eV in the ab plane and 1.33 along c, with a root mean square of 1.86. On their own k-mesh, these sums have 0.27 states per eV and atom at the Fermi level.", "The resistivity times λ is 39.8 × 10⁻¹⁶ Ω m² in the ab plane and 93.0 along c, with a harmonic mean of 49.2."]}, "run_times": {"this_property": ["r²SCAN single point with band energies (10 atoms, 300 k-points, bands at 32 k-points): 19 s on 4 vCPUs (AMD EPYC).", "r²SCAN single point with band energies, 19 runs (10 atoms, 300 k-points): from 10 s (bands at 90 k-points) to 56 s (bands at 1,288 k-points) on 16 vCPUs (AMD EPYC), summing to 11 min.", "BoltzTraP2, band interpolation and Boltzmann transport, 5 runs (10 atoms, 6 bands): from 3 s (32 irreducible k-points) to 21 s (1,288 irreducible k-points) on 4 vCPUs (AMD EPYC), summing to 38 s.", "BoltzTraP2, band interpolation and Boltzmann transport, 2 runs (10 atoms, 6 bands): 96 s (3,267 irreducible k-points) and 13 min (9,373 irreducible k-points) on 32 vCPUs (AMD EPYC).", "Together these used 11 vCPU-hours."]}}